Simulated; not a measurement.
{"material": "amorphous Hf₃₃Ta₃₀Al₂₇La₁₀ oxide", "family": "amorphous high-κ oxides", "design": {"base": "Hf", "second": "La", "second_percent": 10, "third": "Ta", "third_percent": 30, "fourth": "Al", "fourth_percent": 27, "nitrogen": 0}, "nominal_atomic_percent": {"Al": 9.11, "Hf": 11.13, "La": 3.37, "O": 66.27, "Ta": 10.12}, "method": "One cell of this glass, which learned potentials quenched from the melt and DFT then relaxed. One cell's values scatter about the glass's. Springs kept the hot anions from pairing. So fast a quench leaves more disorder than a real glass has, and the composition may really crystallise or unmix. VASP then calculated the cells in r²SCAN+rVV10 at one k-point, without spin. A cell counts as relaxed if no force is over 0.15 eV/Å. A learned potential proposes how the ions follow a strain or a field, and directions in which it slides are pinned. That can leave one cell's modulus a fifth too high. The moduli are Voigt's averages, an upper bound. Neighbours are counted within 1.32 times the cation's usual distance to its three nearest anions, and their means are over the cations. The mean bond length averages each kind of bond's median. The formation energy is from the elements' crystals and molecules, whose runs had their own cutoff and k-meshes, with no correction. The electrons' responses are plain r²SCAN's. The spectrum is of independent electrons on a finer mesh, with the empty bands raised by HSE06's shift. Tauc's line is fitted where α is 30,000 to 200,000 per cm, and no gap is given where it ends well below the cells' lowest transitions. The index is at 633 nm, from ε∞ in a finite field, with that spectrum's dispersion.", "check_against_measurements": {"summary": "Against measurements on dense films and bulk glasses of oxides and oxynitrides, this method's mean error, and its root-mean-square error in a change, were: density 1% low and 5% (45 cases); Young's modulus 18% low and 21% (29 cases); index 1% high and 3% (34 cases); dielectric constant κ 3% low and 37% (76 cases); Tauc gap 13% low and 23% (31 cases, and 1 with no value). Over amorphous materials of all sorts, they were 1% high and 2% for 50 bond lengths, and 1% high and 13% for 53 coordination numbers. No formation energy or thermal conductivity was compared.", "properties": {"density": {"bar": "met", "least_change_taken_as_resolved": "12%"}, "Young's modulus": {"bar": "missed, with an error in a change of 21% (23% among films), against a bar of 11% and 64% for predicting no change", "least_change_taken_as_resolved": "26%"}, "refractive index": {"bar": "missed, with an error in a change of 4.1% among films, against a bar of 3.5% and 19% for predicting no change", "least_change_taken_as_resolved": "7%"}, "dielectric constant κ": {"bar": "missed, with an error in a change of 37% (45% among films), against a bar of 15% and 90% for predicting no change", "least_change_taken_as_resolved": "57%"}, "Tauc gap": {"bar": "missed, with an error in a change of 23%, against a bar of 9% and 39% for predicting no change", "least_change_taken_as_resolved": "26%"}, "mean bond length": {"bar": "missed, with an error in a change of 2.7% among films, against a bar of 2% and 22% for predicting no change", "least_change_taken_as_resolved": "4%"}, "mean coordination number": {"bar": "missed, with an error in a change of 13% (15% among films), against a bar of 10% and 69% for predicting no change", "least_change_taken_as_resolved": "17%"}}}, "atoms_in_the_cell": {"Al": 9, "Hf": 11, "La": 3, "O": 65, "Ta": 10}, "density_g_per_cm3": 7.335, "youngs_modulus_gpa": 108.904, "mean_coordination": 5.848, "mean_bond_length_angstrom": 2.068, "formation_energy_ev_per_atom": -3.401, "static_dielectric_constant": 16.095, "refractive_index": 1.993, "tauc_gap_ev": 5.026, "bulk_modulus_gpa": 86.782, "shear_modulus_gpa": 42.183, "electronic_dielectric_constant": 3.853, "hse06_gap_between_levels_at_gamma_ev": 4.994, "failures": [], "structure_from_the_learned_potential": {"cubic_cell_side_angstrom": 10.782, "positions_angstrom": {"Al": [[7.612, 10.385, 9.421], [8.715, 6.921, 2.874], [4.462, 7.296, 9.658], [8.432, 8.146, 5.305], [0.166, 3.16, 8.656], [7.03, 6.042, 0.863], [5.159, 7.745, 6.359], [3.472, 9.815, 4.882], [2.281, 5.562, 8.044]], "Hf": [[5.149, 3.72, 2.637], [7.391, 3.584, 8.168], [7.341, 2.291, 0.497], [9.689, 7.706, 10.114], [7.271, 6.891, 8.378], [6.672, 5.332, 5.186], [4.732, 4.423, 10.265], [5.526, 1.87, 5.999], [9.992, 5.467, 7.05], [7.87, 9.653, 1.981], [4.697, 0.49, 2.648]], "La": [[4.428, 7.769, 2.407], [0.474, 9.512, 2.738], [2.089, 2.391, 1.022]], "O": [[0.851, 1.21, 3.068], [8.87, 2.83, 1.687], [1.823, 7.031, 7.19], [6.937, 7.533, 6.248], [0.709, 4.826, 8.283], [5.3, 7.719, 8.167], [6.185, 5.116, 8.858], [7.148, 7.428, 2.014], [8.185, 9.774, 6.075], [7.048, 1.653, 7.452], [4.333, 0.769, 0.572], [8.662, 0.472, 2.922], [0.467, 4.252, 2.026], [10.231, 1.069, 5.753], [7.434, 1.479, 5.091], [7.736, 0.305, 0.282], [8.911, 0.332, 8.454], [10.765, 5.317, 5.258], [8.751, 8.673, 3.594], [1.795, 3.675, 4.395], [3.487, 2.864, 9.819], [4.15, 1.413, 7.462], [5.113, 5.539, 3.625], [0.713, 10.117, 7.429], [5.351, 6.515, 0.206], [1.908, 8.228, 1.415], [4.785, 0.427, 4.755], [7.956, 5.341, 7.036], [5.898, 9.714, 2.193], [3.736, 2.249, 2.664], [4.491, 3.313, 4.783], [8.252, 6.393, 4.509], [1.671, 8.995, 4.728], [6.377, 1.932, 2.314], [3.29, 9.936, 3.045], [10.162, 7.94, 5.908], [9.83, 3.027, 4.221], [4.791, 6.014, 6.032], [2.167, 1.048, 5.511], [3.78, 4.384, 1.271], [9.441, 7.005, 8.18], [2.48, 6.082, 3.896], [10.578, 6.858, 2.963], [3.84, 8.659, 10.491], [3.085, 9.632, 6.662], [9.465, 8.813, 1.012], [2.854, 4.486, 6.788], [0.73, 8.499, 9.625], [8.008, 6.37, 10.224], [7.092, 3.856, 3.81], [8.444, 3.599, 10.107], [6.339, 4.269, 0.975], [3.434, 5.86, 9.318], [5.995, 2.617, 9.699], [9.47, 3.457, 7.666], [2.845, 0.042, 9.248], [7.901, 8.679, 9.335], [4.574, 8.407, 4.854], [8.633, 5.459, 1.782], [5.901, 10.712, 9.129], [0.231, 3.129, 10.406], [6.263, 3.736, 6.439], [1.347, 10.777, 0.77], [10.543, 5.954, 10.695], [1.19, 1.984, 7.93]], "Ta": [[8.614, 0.648, 6.63], [2.047, 9.295, 10.663], [2.256, 0.538, 7.415], [3.496, 4.856, 5.124], [0.745, 5.388, 3.572], [4.521, 1.1, 9.528], [1.062, 8.564, 6.439], [9.825, 4.406, 0.611], [0.771, 2.042, 4.647], [8.283, 2.279, 3.51]]}}, "structure_relaxed_by_dft": {"cubic_cell_side_angstrom": 10.74, "positions_angstrom": {"Al": [[7.586, 10.35, 9.413], [8.696, 6.876, 2.891], [4.432, 7.28, 9.631], [8.414, 8.104, 5.32], [0.151, 3.177, 8.545], [7.009, 6.011, 0.878], [5.111, 7.733, 6.334], [3.397, 9.826, 4.876], [2.273, 5.521, 8.009]], "Hf": [[5.129, 3.701, 2.633], [7.366, 3.564, 8.143], [7.317, 2.283, 0.505], [9.663, 7.667, 10.084], [7.226, 6.874, 8.369], [6.636, 5.313, 5.185], [4.706, 4.416, 10.224], [5.517, 1.855, 5.976], [9.918, 5.527, 6.96], [7.818, 9.591, 1.986], [4.67, 0.479, 2.635]], "La": [[4.356, 7.723, 2.432], [0.456, 9.516, 2.721], [2.072, 2.371, 1.008]], "O": [[0.852, 1.23, 3.041], [8.859, 2.803, 1.678], [1.907, 6.989, 7.13], [6.89, 7.519, 6.201], [0.666, 4.85, 8.196], [5.271, 7.701, 8.142], [6.15, 5.092, 8.835], [7.13, 7.386, 2.04], [8.198, 9.724, 6.109], [7.008, 1.626, 7.446], [4.241, 0.757, 0.572], [8.624, 0.455, 2.929], [0.488, 4.214, 1.983], [10.21, 1.056, 5.7], [7.438, 1.487, 5.1], [7.701, 0.294, 0.32], [8.888, 0.366, 8.473], [0.077, 5.277, 5.238], [8.72, 8.637, 3.616], [1.851, 3.658, 4.358], [3.459, 2.863, 9.751], [4.13, 1.393, 7.431], [5.096, 5.525, 3.617], [0.67, 10.11, 7.386], [5.333, 6.495, 0.209], [1.871, 8.197, 1.394], [4.8, 0.411, 4.734], [7.898, 5.339, 7.027], [5.842, 9.649, 2.168], [3.714, 2.236, 2.667], [4.514, 3.301, 4.755], [8.269, 6.334, 4.538], [1.611, 8.956, 4.725], [6.346, 1.916, 2.311], [3.222, 9.925, 3.037], [10.124, 7.805, 5.952], [9.841, 3.042, 4.188], [4.772, 5.997, 6.027], [2.213, 0.927, 5.408], [3.762, 4.377, 1.275], [9.379, 7.001, 8.169], [2.502, 6.083, 3.865], [10.546, 6.834, 2.95], [3.82, 8.657, 10.443], [3.048, 9.565, 6.671], [9.43, 8.766, 1.028], [2.881, 4.42, 6.792], [0.738, 8.457, 9.52], [7.983, 6.334, 10.199], [7.081, 3.839, 3.799], [8.411, 3.581, 10.056], [6.326, 4.248, 0.971], [3.405, 5.84, 9.299], [5.961, 2.595, 9.679], [9.404, 3.434, 7.576], [2.775, 0.073, 9.201], [7.863, 8.647, 9.341], [4.501, 8.394, 4.834], [8.617, 5.426, 1.778], [5.875, 10.663, 9.122], [0.233, 3.114, 10.295], [6.245, 3.716, 6.424], [1.293, 0.004, 0.744], [10.545, 5.931, 10.639], [1.19, 2.064, 7.73]], "Ta": [[8.608, 0.659, 6.634], [2.021, 9.272, 10.599], [2.228, 0.544, 7.366], [3.48, 4.828, 5.112], [0.773, 5.368, 3.531], [4.493, 1.105, 9.483], [1.072, 8.516, 6.453], [9.804, 4.382, 0.589], [0.809, 2.034, 4.638], [8.278, 2.275, 3.506]]}}, "run_times": ["melt and quench on the learned potential PET-MAD-S 1.6 (with VASP's single points, to correct its pressure), 6 runs (98 to 103 atoms): 5,020 to 6,305 s each on 4 vCPUs (AMD EPYC).", "r²SCAN+rVV10 relaxation in VASP, 6 runs (98 to 103 atoms): 268 to 1,763 s each on 16 vCPUs (AMD EPYC, Intel Xeon).", "r²SCAN response to a field in VASP, 4 runs (98 atoms): 2,734 to 3,193 s each on 16 vCPUs (AMD EPYC).", "r²SCAN response to a field in VASP (again, by damped steps, as the Born charges had missed their sum rule) (98 atoms): 1,782 s on 16 vCPUs (Intel Xeon).", "r²SCAN+rVV10 force constants in VASP, 4 runs (98 atoms): 618 to 2,576 s each on 16 vCPUs (AMD EPYC).", "r²SCAN+rVV10 elastic constants in VASP, 6 runs (98 to 103 atoms): 982 to 2,451 s each on 16 vCPUs (AMD EPYC, Intel Xeon).", "HSE06 levels in VASP, 4 runs (98 atoms): 178 to 370 s each on 16 vCPUs (AMD EPYC, Intel Xeon).", "r²SCAN optical spectrum in VASP, 4 runs (98 atoms): 680 to 1,467 s each on 16 vCPUs (AMD EPYC, Intel Xeon)."]}